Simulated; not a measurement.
{"formula": "AgP15", "space_group": "P-1", "property": "point defect", "of": {"defect": "Ge on P's site", "site": ["P", "2i", 0.3667, 0.5488, 0.6286]}, "method": {"name": "r²SCAN+rVV10 supercell at one k-point, searched from several starting structures in PBEsol, corrected for its size, and set against HSE06's band edges", "program": "VASP 6.6.1, with our DFT code for the band edges and the permittivity, and pydefect 0.10.1 for the correction", "known_error": "Twenty-four acceptors' levels were 0.26 eV from measured ones on average, and mostly too deep; formation energies were 0.5 eV off for Schottky and Frenkel pairs, nearly all in halides, and a like calculation of neutral oxygen vacancies was 0.8 eV off."}, "notes": ["Only the nearest neighbours are listed, so longer bonds may be left out.", "The remaining notes are on the crystal's structure and ground state.", "The gap in r²SCAN+rVV10 is typically 20 to 30% too narrow, by our tests."], "values": {"host_band_gap_eV": 1.65, "stable_charges": [0, -1], "transition_levels": [{"charges": "0/-1", "above_valence_band_eV": 0.68, "below_conduction_band_eV": 0.97}], "formation_energy_with_fermi_level_at_valence_band_top_eV": {"+1": 0.57, "0": 0.56, "-1": 1.24}, "formation_energy_with_fermi_level_in_mid_gap_eV": 0.41, "growth_for_these_energies": {"favours_the_defect": "most", "chemical_potentials_from_elements_at_0_K_eV": {"Ge": -0.04, "P": 0.0}, "in_equilibrium_with": ["the phases into which the crystal would decompose, in its place", "solid Ag₃P₁₁ from the Materials Project", "solid GeP from the Materials Project"]}, "unpaired_electrons": {"0": 1, "-1": 0}, "capture_of_a_carrier": {"charge_before": 0, "captures": "electron", "zero_phonon_line_eV": 0.97, "relaxation_energy_eV": 0.1, "mean_phonon_energy_meV": 29, "huang_rhys_factor": 3.5, "classical_barrier_to_nonradiative_capture_eV": 1.81, "emission_peak_if_radiative_eV": 0.86, "emission_width_at_300_K_eV": 0.18}}, "structure": {"cell": {"a": 6.986, "b": 8.995, "c": 11.19, "alpha": 100.17, "beta": 99.12, "gamma": 106.04}, "sites": [["Ag", "2i", 0.1678, 0.2754, 0.5006], ["P", "2i", 0.0398, 0.8372, 0.3475], ["P", "2i", 0.0568, 0.4525, 0.2275], ["P", "2i", 0.1099, 0.2362, 0.8538], ["P", "2i", 0.1206, 0.6519, 0.6434], ["P", "2i", 0.1682, 0.8271, 0.0722], ["P", "2i", 0.1813, 0.4949, 0.9027], ["P", "2i", 0.1966, 0.0773, 0.1479], ["P", "2i", 0.2446, 0.6856, 0.3464], ["P", "2i", 0.2684, 0.0797, 0.3506], ["P", "2i", 0.2797, 0.8825, 0.7758], ["P", "2i", 0.3667, 0.5488, 0.6286], ["P", "2i", 0.4111, 0.7758, 0.21], ["P", "2i", 0.459, 0.5674, 0.8262], ["P", "2i", 0.449, 0.9979, 0.651], ["P", "2i", 0.4857, 0.177, 0.095]], "relaxed_in": "r²SCAN+rVV10", "starting_structure": "a calculated one from the Materials Project"}, "ground_state": {"method": "r²SCAN+rVV10", "program": "our DFT code", "energy_above_hull_meV_per_atom": 6, "magnetic_order": "none"}, "notes_on_the_results": {"notes": ["Charges from +1 to −1 were calculated, in a supercell of 64 atoms whose images lie 9.7 Å apart. There, at one k-point, VASP relaxed nine defect structures with PBEsol, and then, with r²SCAN+rVV10, the best at each charge that the defect held. A relaxation stops, often at its first step in the second functional, once it is predicted to gain under 4 meV more in the first or 8 meV in the second, and that gain is counted. One that runs out of steps may have up to 50 meV left. The size correction (after Kumagai and Oba) uses a static permittivity of 8.7 to 13.1 by axis. Of three sites it is on the one that is lowest at a charge of −1, by 0.12 and 0.35 eV in PBEsol. Its other charges were started only there, and on another site its levels may differ. Of the 15 sites that P has, only three were calculated.", "Aligned by the mean electrostatic potential, HSE06's valence-band top lies 0.28 eV below r²SCAN+rVV10's, and its conduction-band bottom 0.21 eV above r²SCAN+rVV10's, whose gap is 1.16 eV with the supercell's settings. Unless it is said below, a deep level stays put while those edges move, so its depth changes by that edge's shift.", "No positive state was found to be stable in the gap (though the crossing (+1/0) lies only 0.01 eV inside the valence band).", "At a charge of −1, it has 3 P at 2.39 to 2.50 Å and 1 Ag at 2.58 Å, where P had 2 P at 2.17 Å and 1 Ag at 2.50 Å, and one P atom has moved 0.9 Å towards the defect's site. At a charge of 0, with one unpaired electron and 40% of the atoms' spin on one P and one Ge, it has 3 P at 2.37 to 2.51 Å and 1 Ag at 2.58 Å, where P had 2 P at 2.17 Å and 1 Ag at 2.50 Å, and one P atom has moved 0.9 Å towards the defect's site.", "At a charge of +1 it or the atoms near it can rearrange, but the best such structure that was found misses being stable by 0.01 eV where it comes nearest: it has 2 P at 2.39 Å and 1 Ag at 2.53 Å, where P had 2 P at 2.17 Å and 1 Ag at 2.50 Å.", "These energies put the crystal 6 meV per atom above its competing phases, which is within the functional's error, so the chemical potentials are those at which those phases coexist.", "At a charge of 0 the defect can capture an electron from the conduction-band bottom, which frees 0.97 eV. The atoms then move, by 2.2 amu^½ Å in mass-weighted distance, and give 0.10 eV to phonons, so the emission peaks at 0.86 eV. By the forces that set off that motion, the phonons' mean energy is 29 meV, and so the Huang–Rhys factor is 3.5. That makes the band 0.13 eV wide at half its height in the cold, and 0.18 eV at 300 K. The two states' parabolas cross 1.8 eV up, which is the classical barrier to capture without light. Any error in HSE06's gap passes into these energies. Stiff modes rule the phonons' mean energy, so the Huang–Rhys factor is a lower bound. In our tests in GaN, this method's emission peaks were 0.15 to 0.9 eV too low.", "With the Fermi level less than 0.41 eV below the conduction-band bottom its energy is below zero, so it would form until it had pushed the Fermi level back."]}, "run_times": {"this_property": ["Our DFT code, r²SCAN single point (32 atoms, 18 k-points): 18 s on 4 vCPUs (Intel Xeon 6975P-C).", "Our DFT code, r²SCAN single point (32 atoms, 72 k-points): 4 s on one H100 GPU.", "Our DFT code, r²SCAN single point with band energies, 3 runs (32 atoms, 18 k-points): from 4 s (bands at 30 k-points) to 5 s (bands at 82 k-points) on one H100 GPU, summing to 14 s.", "Our DFT code, r²SCAN single point with band energies (32 atoms, 18 k-points, bands at 15 k-points): 47 s on 4 vCPUs (Intel Xeon 6975P-C).", "Our DFT code, r²SCAN single point with band energies, 2 runs (32 atoms): 8 s (18 k-points, bands at 15 k-points) and 19 s (30 k-points, bands at 4 k-points) on 16 vCPUs.", "Our DFT code, HSE06 single point with band energies (32 atoms, 18 k-points, bands at 4 k-points): 8.5 min on 32 vCPUs (Intel Xeon).", "Our DFT code, r²SCAN DFPT Γ-point phonons, permittivity and Born charges with their ground state (32 atoms, 48 k-points, 480-point k-mesh for the field's response in a reduced basis): 62 min on 32 vCPUs (AMD EPYC).", "pydefect, finite-size charge corrections, 10 runs: 2 to 4 s each on 4 vCPUs (Intel Xeon), summing to 26 s.", "Its runs, timed or not, include those on the perfect crystal, and any on an element, but not those behind its hull of competing phases."]}}